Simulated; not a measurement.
{"formula": "Li4NiOsO6", "space_group": "C2", "property": "relaxed structure and formation energy", "method": {"name": "r²SCAN+U (U = 2.4 eV on Ni)", "program": "dft", "known_error": "On oxides and halides with a U in our tests, it missed measured formation enthalpies by 0.03 eV per atom and volumes by 1% on average. Its competing phases and elements may have used any of our builds. Put on one zero, their energies agreed within 0.13 meV per atom in nine of ten, but about one magnetic run in fifty ended in another state."}, "notes": ["A learned potential took the relaxation's first steps, and DFT finished it. No distortion of lower symmetry was looked for, except any that an order of spins or orbitals brings, so the crystal may be unstable against one.", "The values with spin–orbit coupling rest on a further run, with no atom moved and the spins started along c. All the others leave it out.", "The hull is built from a list of measured and predicted phases of these elements, in the same method. Most of those were relaxed by a learned potential and then loosely by DFT, which in a few left the potential's cell as it was.", "The energies of the metals with a U, and of O₂, F₂ and Cl₂, each have a shift that is fitted to measured formation enthalpies.", "A label such as Li1 counts that element's sites, in the structure's order.", "The formation energy is relative to bcc Li, Ni's fitted energy, hcp Os and O₂'s fitted energy.", "Our list of phases has no other structure of this formula, so none was compared.", "Its gap is called direct or indirect in the zone of the magnetic cell, which is twice as large as the crystal's primitive cell and folds its bands.", "The magnetic orders were compared without spin–orbit coupling, which is strong on Os, and can change which is lowest.", "r²SCAN+U can choose the wrong magnetic order, or give one to a crystal that really has none."], "caution": "Some of these results are doubtful; see the notes after them.", "values": {"formation_energy_eV_per_atom": -1.793, "energy_above_hull_meV_per_atom": 4, "band_gap_eV": 0.05, "gap_is_direct": false, "least_direct_gap_eV": 0.1, "density_g_per_cm3": 5.83, "volume_Å3_per_atom": 8.84, "magnetic_order": "antiferromagnetic", "kind_of_order_is_decided_in_this_method": true, "net_moment_μB_per_formula_unit": 0.0, "formation_energy_with_spin_orbit_eV_per_atom": -1.798, "band_gap_with_spin_orbit_eV": 0.0, "dimensions_of_bonding": 3, "is_polar": true, "nearest_neighbours_Å": {"Os–O": 1.9, "Ni–O": 2.04, "Li–O": 2.05}, "neighbours": {"Li1, Li2 and Li3": "6 O at 2.05 to 2.23 Å [LiO₆ octahedron, angles 80 to 97°]", "Li4": "6 O (2 at 2.08 and 4 at 2.10 Å) [LiO₆ octahedron, angles 81 to 95°]", "Ni": "6 O (4 at 2.04 and 2 at 2.07 Å) [NiO₆ octahedron, angles 81 to 94°]", "Os": "6 O (2 at 1.90 and 4 at 1.95 Å) [OsO₆ octahedron]", "O1, O2 and O3": "1 Os at 1.90 to 1.95 Å, 1 Ni at 2.04 to 2.07 Å and 4 Li at 2.05 to 2.23 Å"}, "shortest_distances_of_other_pairs_Å": {"Li–Li": 2.8, "Li–Ni": 2.86, "Li–Os": 2.91, "Ni–Os": 2.93}, "lowest_mixture_of_other_formulas": [{"formula": "Li4OsO5", "space_group": "P-1", "share_of_atoms": 0.833, "formation_energy_eV_per_atom": -1.91, "structure_is_from": "our own calculations"}, {"formula": "NiO", "space_group": "Fm-3m", "share_of_atoms": 0.167, "formation_energy_eV_per_atom": -1.234, "structure_is_from": "the Materials Project"}], "energy_above_that_mixture_meV_per_atom": 4}, "structure": {"cell": {"a": 5.071, "b": 8.829, "c": 5.033, "beta": 109.72}, "sites": [["Li", "2a", 0, 0, 0], ["Li", "2a", 0, 0.3175, 0], ["Li", "2a", 0, 0.6764, 0], ["Li", "2b", 0, 0.1672, 0.5], ["Ni", "2b", 0, 0.8291, 0.5], ["Os", "2b", 0, 0.497, 0.5], ["O", "4c", 0.2296, 0.6562, 0.7354], ["O", "4c", 0.2348, 0.4936, 0.2751], ["O", "4c", 0.2393, 0.3422, 0.7384]], "relaxed_in": "r²SCAN+U (U = 2.4 eV on Ni)", "before_relaxation": {"source": "a calculated one from the Open Quantum Materials Database", "space_group": "C2", "cell": {"a": 5.046, "b": 8.745, "c": 5.024, "beta": 109.75}, "sites": [["Li", "2a", 0, 0, 0], ["Li", "2a", 0, 0.3184, 0], ["Li", "2a", 0, 0.6701, 0], ["Li", "2b", 0, 0.1636, 0.5], ["Ni", "2b", 0, 0.8295, 0.5], ["Os", "2b", 0, 0.496, 0.5], ["O", "4c", 0.2334, 0.6561, 0.7375], ["O", "4c", 0.2361, 0.4937, 0.2666], ["O", "4c", 0.2418, 0.3397, 0.7379]]}}, "notes_on_the_results": {"notes": ["Through their 6 O, Li1 to Li3 each share edges with 8 Li, 2 Ni and 2 Os, and corners with 2 Li (Li–O–Li 170 to 175°), 2 Ni and 2 Os. Through its 6 O, Li4 shares edges with 6 Li, 3 Ni and 3 Os, and corners with 6 Li (Li–O–Li 170 to 175°). Through its 6 O, Ni shares edges with 9 Li and 3 Os, and corners with 6 Li. Through its 6 O, Os shares edges with 9 Li and 3 Ni, and corners with 6 Li.", "The relaxed crystal is itself among the listed phases, one from our own calculations.", "Occupations of the d shells' natural orbitals, out of 1 for each spin, with U = 2.4 eV on Ni: Ni, majority 1.00 × 3, 0.99, 0.96 and minority 0.99 × 3, 0.18, 0.16.", "The electrons with a U may settle in several states, and this is the lowest that a search found in this cell.", "With spin–orbit coupling it has no gap, as the valence and conduction bands overlap by at least 0.04 eV.", "The crystal has moments on Os, which has no U, and in our tests on such compounds so narrow a gap in r²SCAN+U was typically a seventh of HSE06's."]}, "run_times": {"relaxation_and_ground_state": ["The learned potential PET-OMat, first guess at the structure, which DFT may not use (12 atoms): 9 s on 4 vCPUs (AMD EPYC).", "r²SCAN+U single point, 5 runs: from 19 s (12 atoms, 100 k-points, spin-polarised) to 21 s (24 atoms, 32 k-points, spin-polarised, light settings) on 4 vCPUs (Intel Xeon), summing to 1.7 min.", "r²SCAN+U single point, 22 runs (spin-polarised): from 16 s (12 atoms, 294 k-points, light settings) to 3.2 min (24 atoms, 500 k-points) on 16 vCPUs, summing to 19 min.", "r²SCAN+U search for the lowest filling of the orbitals, 2 runs (spin-polarised, light settings): 18 s (24 atoms, 12 k-points) and 36 s (12 atoms, 3×3×3 k-mesh) on 4 vCPUs (Intel Xeon).", "r²SCAN+U relaxation, 6 runs (spin-polarised): from 54 s (12 atoms, 360 k-points, 6 steps) to 2.0 min (24 atoms, 180 k-points, 8 steps) on 16 vCPUs (Intel Xeon), summing to 9.6 min.", "r²SCAN+U single point with band energies, 4 runs (24 atoms, spin-polarised): from 50 s (144 k-points, bands at 17 k-points) to 3.0 min (500 k-points, bands at 320 k-points) on 16 vCPUs (Intel Xeon), summing to 6.9 min.", "r²SCAN+U+SOC single point with band energies (24 atoms, 144 k-points, bands at 17 k-points): 82 s on 16 vCPUs (Intel Xeon).", "Together these used 10 vCPU-hours."]}}